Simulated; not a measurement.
{"series": "Ions by the loss of Br from GaCl₃₋ₙBrₙ, in the gas", "what_changes": "the number of Cl ligands that Br replaces, n", "about": "These values are gathered from the members' own records, and the series may have further members that aren't given here. A pair of members is compared in the methods that have both. The methods disagree on it if two put it in opposite orders, each by more than any stated margin, and it's otherwise too close to tell if one is within that margin. Signs are counted likewise. A percentage is null where the mean size is within the margin. Agreement between methods doesn't show that they're right.", "quantities": [{"quantity": "the threshold at 0 K of dissociative attachment, with the electron on what is lost, in eV", "methods_and_checks": ["A threshold is the least energy that an electron has to bring for the parts at rest, with no barrier or resonance calculated, and a negative one means that the step gives out energy. Single points in PySCF, in a triple-zeta basis with diffuse functions (quadruple zeta for CCSD(T)), on ωB97X-D3(BJ) structures, with a shared spin–orbit shift and, unless the value is vertical, zero-point energy. A member may never have been made. Each ion has the lowest form that any start reached. Other isomers weren't searched for, and may lie lower. Thresholds of attachment aren't checked against measurements."], "members": [{"member": "e⁻ + GaCl2Br → GaCl2 + Br⁻", "ωB97M-V": 0.23, "PBE0-D3(BJ)": 0.25, "r²SCAN-D4": 0.21, "B2GP-PLYP-D3(BJ)": 0.32, "CCSD(T)": 0.32}, {"member": "e⁻ + GaClBr2 → GaClBr + Br⁻", "ωB97M-V": 0.2, "PBE0-D3(BJ)": 0.22, "r²SCAN-D4": 0.17, "B2GP-PLYP-D3(BJ)": 0.28, "CCSD(T)": 0.28}, {"member": "e⁻ + GaBr3 → GaBr2 + Br⁻", "ωB97M-V": 0.16, "PBE0-D3(BJ)": 0.18, "r²SCAN-D4": 0.14, "B2GP-PLYP-D3(BJ)": 0.25, "CCSD(T)": 0.25}], "agreement": {"margin": 0.05, "all methods": {"on_each_member's_sign": {"agree": 3, "disagree": 0}, "on_each_pair's_order": {"agree": 1, "disagree": 0, "too_close_to_tell": 2}}, "PBE0-D3(BJ) against ωB97M-V": {"on_each_member's_sign": {"agree": 3, "disagree": 0}, "on_each_pair's_order": {"agree": 1, "disagree": 0, "too_close_to_tell": 2}, "mean_difference": 0.02, "mean_absolute_difference_as_percent_of_the_mean_size": 10.2, "mean_absolute_difference_in_changes_between_members_as_percent_of_their_mean_size": null}, "r²SCAN-D4 against ωB97M-V": {"on_each_member's_sign": {"agree": 3, "disagree": 0}, "on_each_pair's_order": {"agree": 1, "disagree": 0, "too_close_to_tell": 2}, "mean_difference": -0.0233, "mean_absolute_difference_as_percent_of_the_mean_size": 11.9, "mean_absolute_difference_in_changes_between_members_as_percent_of_their_mean_size": null}, "B2GP-PLYP-D3(BJ) against ωB97M-V": {"on_each_member's_sign": {"agree": 3, "disagree": 0}, "on_each_pair's_order": {"agree": 1, "disagree": 0, "too_close_to_tell": 2}, "mean_difference": 0.0867, "mean_absolute_difference_as_percent_of_the_mean_size": 44.1, "mean_absolute_difference_in_changes_between_members_as_percent_of_their_mean_size": null}, "CCSD(T) against ωB97M-V": {"on_each_member's_sign": {"agree": 3, "disagree": 0}, "on_each_pair's_order": {"agree": 1, "disagree": 0, "too_close_to_tell": 2}, "mean_difference": 0.0867, "mean_absolute_difference_as_percent_of_the_mean_size": 44.1, "mean_absolute_difference_in_changes_between_members_as_percent_of_their_mean_size": null}}}, {"quantity": "the threshold at 0 K of dissociative ionisation, in eV", "methods_and_checks": ["A threshold is the least energy that an electron has to bring for the parts at rest, with no barrier or resonance calculated, and a negative one means that the step gives out energy. Single points in PySCF, in a triple-zeta basis with diffuse functions (quadruple zeta for CCSD(T)), on ωB97X-D3(BJ) structures, with a shared spin–orbit shift and, unless the value is vertical, zero-point energy. A member may never have been made. Each ion has the lowest form that any start reached. Other isomers weren't searched for, and may lie lower. The check that follows covers only the members that are marked as within it. On 16 measured thresholds of dissociative ionisation (of halomethanes, three hydrides and three carbonyls), ωB97M-V is off by a mean of 0.25 eV (2.1%), which passes the limit of 3% that was set beforehand, as do its trends."], "members": [{"member": "e⁻ + GaCl2Br → GaCl2⁺ + Br + 2 e⁻", "ωB97M-V": 11.59, "PBE0-D3(BJ)": 11.69, "r²SCAN-D4": 11.81, "B2GP-PLYP-D3(BJ)": 11.66, "CCSD(T)": 11.7}, {"member": "e⁻ + GaClBr2 → GaClBr⁺ + Br + 2 e⁻", "ωB97M-V": 11.4, "PBE0-D3(BJ)": 11.49, "r²SCAN-D4": 11.6, "B2GP-PLYP-D3(BJ)": 11.45, "CCSD(T)": 11.49}, {"member": "e⁻ + GaBr3 → GaBr2⁺ + Br + 2 e⁻", "ωB97M-V": 11.22, "PBE0-D3(BJ)": 11.3, "r²SCAN-D4": 11.41, "B2GP-PLYP-D3(BJ)": 11.26, "CCSD(T)": 11.31}], "agreement": {"margin": 0.05, "all methods": {"on_each_member's_sign": {"agree": 3, "disagree": 0}, "on_each_pair's_order": {"agree": 3, "disagree": 0}}, "PBE0-D3(BJ) against ωB97M-V": {"on_each_member's_sign": {"agree": 3, "disagree": 0}, "on_each_pair's_order": {"agree": 3, "disagree": 0}, "mean_difference": 0.09, "mean_absolute_difference_as_percent_of_the_mean_size": 0.8, "mean_absolute_difference_in_changes_between_members_as_percent_of_their_mean_size": 5.4}, "r²SCAN-D4 against ωB97M-V": {"on_each_member's_sign": {"agree": 3, "disagree": 0}, "on_each_pair's_order": {"agree": 3, "disagree": 0}, "mean_difference": 0.203, "mean_absolute_difference_as_percent_of_the_mean_size": 1.8, "mean_absolute_difference_in_changes_between_members_as_percent_of_their_mean_size": 8.1}, "B2GP-PLYP-D3(BJ) against ωB97M-V": {"on_each_member's_sign": {"agree": 3, "disagree": 0}, "on_each_pair's_order": {"agree": 3, "disagree": 0}, "mean_difference": 0.0533, "mean_absolute_difference_as_percent_of_the_mean_size": 0.5, "mean_absolute_difference_in_changes_between_members_as_percent_of_their_mean_size": 8.1}, "CCSD(T) against ωB97M-V": {"on_each_member's_sign": {"agree": 3, "disagree": 0}, "on_each_pair's_order": {"agree": 3, "disagree": 0}, "mean_difference": 0.0967, "mean_absolute_difference_as_percent_of_the_mean_size": 0.8, "mean_absolute_difference_in_changes_between_members_as_percent_of_their_mean_size": 5.4}}}, {"quantity": "the threshold at 0 K of dissociative attachment, with the electron on what remains, in eV", "methods_and_checks": ["A threshold is the least energy that an electron has to bring for the parts at rest, with no barrier or resonance calculated, and a negative one means that the step gives out energy. Single points in PySCF, in a triple-zeta basis with diffuse functions (quadruple zeta for CCSD(T)), on ωB97X-D3(BJ) structures, with a shared spin–orbit shift and, unless the value is vertical, zero-point energy. A member may never have been made. Each ion has the lowest form that any start reached. Other isomers weren't searched for, and may lie lower. Thresholds of attachment aren't checked against measurements."], "members": [{"member": "e⁻ + GaCl2Br → GaCl2⁻ + Br", "ωB97M-V": 0.35, "PBE0-D3(BJ)": 0.54, "r²SCAN-D4": 0.59, "B2GP-PLYP-D3(BJ)": 0.52, "CCSD(T)": 0.48}, {"member": "e⁻ + GaClBr2 → GaClBr⁻ + Br", "ωB97M-V": 0.29, "PBE0-D3(BJ)": 0.47, "r²SCAN-D4": 0.53, "B2GP-PLYP-D3(BJ)": 0.46, "CCSD(T)": 0.41}, {"member": "e⁻ + GaBr3 → GaBr2⁻ + Br", "ωB97M-V": 0.23, "PBE0-D3(BJ)": 0.41, "r²SCAN-D4": 0.47, "B2GP-PLYP-D3(BJ)": 0.41, "CCSD(T)": 0.35}], "agreement": {"margin": 0.05, "all methods": {"on_each_member's_sign": {"agree": 3, "disagree": 0}, "on_each_pair's_order": {"agree": 2, "disagree": 0, "too_close_to_tell": 1}}, "PBE0-D3(BJ) against ωB97M-V": {"on_each_member's_sign": {"agree": 3, "disagree": 0}, "on_each_pair's_order": {"agree": 3, "disagree": 0}, "mean_difference": 0.183, "mean_absolute_difference_as_percent_of_the_mean_size": 63.2, "mean_absolute_difference_in_changes_between_members_as_percent_of_their_mean_size": 8.3}, "r²SCAN-D4 against ωB97M-V": {"on_each_member's_sign": {"agree": 3, "disagree": 0}, "on_each_pair's_order": {"agree": 3, "disagree": 0}, "mean_difference": 0.24, "mean_absolute_difference_as_percent_of_the_mean_size": 82.8, "mean_absolute_difference_in_changes_between_members_as_percent_of_their_mean_size": 0.0}, "B2GP-PLYP-D3(BJ) against ωB97M-V": {"on_each_member's_sign": {"agree": 3, "disagree": 0}, "on_each_pair's_order": {"agree": 2, "disagree": 0, "too_close_to_tell": 1}, "mean_difference": 0.173, "mean_absolute_difference_as_percent_of_the_mean_size": 59.8, "mean_absolute_difference_in_changes_between_members_as_percent_of_their_mean_size": 8.3}, "CCSD(T) against ωB97M-V": {"on_each_member's_sign": {"agree": 3, "disagree": 0}, "on_each_pair's_order": {"agree": 3, "disagree": 0}, "mean_difference": 0.123, "mean_absolute_difference_as_percent_of_the_mean_size": 42.5, "mean_absolute_difference_in_changes_between_members_as_percent_of_their_mean_size": 8.3}}}]}